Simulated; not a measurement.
{"formula": "C16H38Br2N2O2", "space_group": "P-1", "property": "orbital make-up of the electronic states", "method": {"name": "r²SCAN+rVV10, with Löwdin's projections of the states", "program": "our DFT code", "known_error": "In our tests on 61 crystals, our DFT code and VASP agreed within 0.05 eV on a centre and 1 point on a share nine times in ten, but another choice of orbitals often changes a share by 10 to 60% of itself, and typically moves a centre by 0.1 eV, or by 0.3 for an early metal's d and 0.7 for a metal's p."}, "notes": ["Our DFT code projects the states on free atoms' orbitals, made orthogonal by Löwdin's method, and our own script averages over energy, so counts and shares are approximate.", "A shell's centre is the mean energy of the middle 80% of its filled states, over all its element's atoms, and its marks are the means around their 10% and 90% points. Its count includes its share of the bonds, so a formally empty shell has one too.", "Energies are from the valence-band top, and states are counted down to −12 eV. A shell may have gaps between its marks, so its centre is a mean and needn't be a level. Weight in a distant band can pull a mark far out, and the centre too.", "The shares of the highest filled and the lowest empty state are means over any states that are degenerate with them. Those within 0.3 eV can differ, since a flatter band nearby can outweigh that state.", "The rest of the states lies in shells that aren't named, such as most elements' outer s, or in no orbital, as between the atoms.", "These states are calculated without spin–orbit coupling, which would split Br 4p.", "The remaining notes are on the crystal's structure and ground state.", "In a crystal of molecules, the gap in r²SCAN+rVV10 was typically 35 to 45% narrower than by G₀W₀ in our tests."], "caution": "Some of these results are doubtful; see the notes after them.", "structure": {"cell": {"a": 8.214, "b": 7.932, "c": 8.557, "alpha": 82.84, "beta": 77.31, "gamma": 65.45}, "sites": [["C", "2i", 0.0532, 0.1408, 0.3493], ["C", "2i", 0.0614, 0.2884, 0.2196], ["C", "2i", 0.2527, -0.0021, 0.3394], ["C", "2i", 0.255, 0.3784, 0.3434], ["C", "2i", 0.3061, 0.3712, 0.0481], ["C", "2i", 0.3642, 0.0773, 0.21], ["C", "2i", 0.4176, 0.4801, 0.4982], ["C", "2i", 0.4322, 0.3967, 0.3412], ["H", "2i", 0.0011, 0.1987, 0.4683], ["H", "2i", 0.0357, 0.9212, 0.6722], ["H", "2i", 0.0376, 0.5703, 0.7553], ["H", "2i", 0.0547, 0.2511, 0.1032], ["H", "2i", 0.127, 0.8289, 0.0801], ["H", "2i", 0.1438, 0.5158, 0.3422], ["H", "2i", 0.2068, 0.9217, 0.932], ["H", "2i", 0.2223, 0.301, 0.4516], ["H", "2i", 0.2258, 0.5201, 0.0513], ["H", "2i", 0.2708, 0.8628, 0.3042], ["H", "2i", 0.2944, -0.0192, 0.4551], ["H", "2i", 0.28, 0.3124, 0.9524], ["H", "2i", 0.295, 0.6093, 0.5157], ["H", "2i", 0.3746, 0.0286, 0.0931], ["H", "2i", 0.3991, 0.3855, 0.5988], ["H", "2i", 0.4506, 0.3409, 0.0319], ["H", "2i", 0.4587, 0.4866, 0.24], ["H", "2i", 0.4993, 0.0512, 0.2297], ["H", "2i", 0.4514, 0.7379, 0.6723], ["O", "2i", 0.2414, 0.8175, 0.0093], ["N", "2i", 0.2507, 0.2832, 0.2029], ["Br", "2i", 0.1413, 0.1795, 0.7594]], "relaxed_in": "r²SCAN+rVV10", "starting_structure": "a measured one from the Crystallography Open Database"}, "values": {"filled_shells": {"C 2p": {"electrons_per_atom": 3.0, "centre_eV": -4.53, "lower_mark_eV": -8.2, "upper_mark_eV": -2.4}, "H 1s": {"electrons_per_atom": 0.7, "centre_eV": -4.9, "lower_mark_eV": -9.1, "upper_mark_eV": -2.3}, "O 2p": {"electrons_per_atom": 5.0, "centre_eV": -3.29, "lower_mark_eV": -7.0, "upper_mark_eV": -1.0}, "N 2p": {"electrons_per_atom": 2.7, "centre_eV": -6.03, "lower_mark_eV": -10.1, "upper_mark_eV": -3.1}, "Br 4p": {"electrons_per_atom": 5.7, "centre_eV": -0.23, "lower_mark_eV": -0.9, "upper_mark_eV": -0.1}}, "shares_within_0.3_eV_of_the_valence_band_top_percent": {"Br 4p": 89, "C 2p": 5, "O 2p": 3, "H 1s": 1, "the rest": 1}, "shares_within_0.3_eV_of_the_conduction_band_bottom_percent": {"H 1s": 46, "C 2p": 14, "O 2p": 1, "Br 4p": 1, "the rest": 38}, "shares_of_the_highest_filled_state_percent": {"Br 4p": 90, "C 2p": 7, "H 1s": 1, "the rest": 1}, "shares_of_the_lowest_empty_state_percent": {"H 1s": 45, "C 2p": 14, "O 2p": 1, "the rest": 39}}, "ground_state": {"method": "r²SCAN+rVV10", "program": "our DFT code", "energy_above_hull_meV_per_atom": 90, "magnetic_order": "none"}, "notes_on_the_results": {"notes": ["What a shell has below the lowest energy that is counted, as in the 2s bands of N, O and F, is left out, so its count can be short. That limit may run through a band here, so the marks and centres of N 2p may depend on it.", "The remaining notes are on the crystal's structure and ground state.", "Its volume ends 7% smaller than in the measured structure from which it began. The calculation leaves out thermal and zero-point expansion."]}, "run_times": {"this_property": ["Our DFT code, r²SCAN+rVV10 single point with density of states (60 atoms, 48 k-points, 448-point k-mesh for the density of states): 2.0 min on 16 vCPUs (AMD EPYC)."]}}